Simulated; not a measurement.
{"formula": "Ni6Zn2B", "space_group": "Fm-3m", "property": "magnetic moments under pressure", "method": {"name": "r²SCAN, from cells of slightly less and more volume with the shape and atoms relaxed, at 0 K", "program": "dft", "known_error": "In our tests of r²SCAN on three strongly magnetic metals, the net moment's fall with pressure was within 12% of the measured one in two of them, but three times too small in YFe₂, and in 29 crystals whose d ln m/d ln V was 1 or more, another meta-GGA found no magnetic order in half, and typically differed by a factor of two in the rest."}, "caution": "The crystal's structure or ground state is in some doubt; see the notes after the results.", "values": {"log_moment_slope_with_log_volume": 2.07, "hydrostatic_bulk_modulus_GPa": 197}, "structure": {"cell": {"a": 7.266}, "sites": [["Ni", "24e", 0.2611, 0, 0], ["Zn", "8c", 0.25, 0.25, 0.25], ["B", "4a", 0, 0, 0]], "relaxed_in": "r²SCAN", "starting_structure": "a calculated one from the Alexandria database"}, "ground_state": {"method": "r²SCAN", "program": "dft", "energy_above_hull_meV_per_atom": 34, "magnetic_order": "ferromagnetic", "kind_of_order_is_decided_in_this_method": false}, "notes_on_the_results": {"notes": ["With 2% less and more volume (steps of 0.02 in ln V), and the shape and atoms relaxed, in the same magnetic order, the pressure changes by +4.12 and −3.75 GPa, which is a bulk modulus of 197 GPa.", "The integral of the spin density's size, which is 0.08 μB per atom, changes by −4.28% when squeezed and by +4.02% when stretched, so d ln m/d ln V is 2.07. The net moment changes by −0.016 and +0.015 μB per formula unit.", "The remaining notes are on the crystal's structure and ground state.", "The magnetic order is undecided, since the lowest states are too close to rank with confidence. DFT often gives a metal weak moments that the real one lacks, so this one's may not be real."]}, "run_times": {"this_property": ["r²SCAN relaxation in a fixed cell, 3 runs (9 atoms, 1,024 k-points, spin-polarised, 3 steps): 10 to 12 s each on 16 vCPUs (AMD EPYC), summing to 34 s."]}}